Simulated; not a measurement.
{"material": "amorphous Ta₆₇Ba₃₃ oxide", "family": "optical oxide films and glasses", "design": {"base": "Ta", "second": "Ba", "second_percent": 33, "third": null, "third_percent": 0, "fourth": null, "fourth_percent": 0}, "nominal_atomic_percent": {"Ba": 10.98, "O": 66.72, "Ta": 22.3}, "method": "One cell of this glass, which learned potentials quenched from the melt and DFT then relaxed. One cell's values scatter about the glass's. Springs kept the hot anions from pairing. So fast a quench leaves more disorder than a real glass has, and the composition may really crystallise or unmix. VASP then calculated the cells in r²SCAN+rVV10 at one k-point, without spin. A cell counts as relaxed if no force is over 0.15 eV/Å. A learned potential proposes how the ions follow a strain or a field, and directions in which it slides are pinned. That can leave one cell's modulus a fifth too high. The moduli are Voigt's averages, an upper bound. Neighbours are counted within 1.32 times the cation's usual distance to its three nearest anions, and their means are over the cations. The mean bond length averages each kind of bond's median. The formation energy is from the elements' crystals and molecules, whose runs had their own cutoff and k-meshes, with no correction. The electrons' responses are plain r²SCAN's. The spectrum is of independent electrons on a finer mesh, with the empty bands raised by HSE06's shift. Tauc's line is fitted where α is 30,000 to 200,000 per cm, and no gap is given where it ends well below the cells' lowest transitions. The index is at 633 nm, from ε∞ in a finite field, with that spectrum's dispersion.", "check_against_measurements": {"summary": "Against measurements on dense films and bulk glasses of oxides and oxynitrides, this method's mean error, and its root-mean-square error in a change, were: density 1% low and 5% (45 cases); Young's modulus 18% low and 21% (29 cases); index 1% high and 3% (34 cases); dielectric constant κ 3% low and 37% (76 cases); Tauc gap 13% low and 23% (31 cases, and 1 with no value). Over amorphous materials of all sorts, they were 1% high and 2% for 50 bond lengths, and 1% high and 13% for 53 coordination numbers. No formation energy or thermal conductivity was compared.", "properties": {"density": {"bar": "met", "least_change_taken_as_resolved": "12%"}, "Young's modulus": {"bar": "missed, with an error in a change of 21% (23% among films), against a bar of 11% and 64% for predicting no change", "least_change_taken_as_resolved": "26%"}, "refractive index": {"bar": "missed, with an error in a change of 4.1% among films, against a bar of 3.5% and 19% for predicting no change", "least_change_taken_as_resolved": "7%"}, "dielectric constant κ": {"bar": "missed, with an error in a change of 37% (45% among films), against a bar of 15% and 90% for predicting no change", "least_change_taken_as_resolved": "57%"}, "Tauc gap": {"bar": "missed, with an error in a change of 23%, against a bar of 9% and 39% for predicting no change", "least_change_taken_as_resolved": "26%"}, "mean bond length": {"bar": "missed, with an error in a change of 2.7% among films, against a bar of 2% and 22% for predicting no change", "least_change_taken_as_resolved": "4%"}, "mean coordination number": {"bar": "missed, with an error in a change of 13% (15% among films), against a bar of 10% and 69% for predicting no change", "least_change_taken_as_resolved": "17%"}}}, "atoms_in_the_cell": {"Ba": 10, "O": 65, "Ta": 22}, "density_g_per_cm3": 6.94, "youngs_modulus_gpa": 52.427, "mean_coordination": 6.25, "mean_bond_length_angstrom": 2.299, "formation_energy_ev_per_atom": -3.185, "bulk_modulus_gpa": 56.477, "shear_modulus_gpa": 19.485, "failures": [], "structure_from_the_learned_potential": {"cubic_cell_side_angstrom": 11.584, "positions_angstrom": {"Ba": [[5.13, 5.483, 1.177], [10.504, 4.825, 6.937], [3.94, 1.395, 6.716], [4.791, 9.796, 3.222], [0.503, 1.079, 9.746], [8.622, 8.226, 8.932], [2.946, 5.183, 9.048], [11.55, 8.151, 3.901], [9.027, 4.322, 2.509], [0.11, 1.195, 4.513]], "O": [[8.788, 9.368, 4.176], [9.955, 8.296, 1.774], [2.061, 9.906, 5.35], [7.673, 6.585, 1.398], [2.455, 7.183, 4.843], [3.969, 5.242, 3.587], [7.046, 10.576, 9.937], [0.546, 5.507, 10.312], [6.758, 3.121, 1.265], [0.911, 7.954, 0.83], [6.925, 3.854, 9.759], [9.105, 3.424, 11.379], [11.077, 10.661, 8.445], [5.03, 2.744, 4.553], [1.338, 6.018, 2.599], [6.7, 4.947, 4.234], [9.123, 9.912, 11.361], [5.359, 11.477, 8.308], [9.173, 5.506, 9.24], [0.398, 5.583, 5.123], [8.118, 1.422, 9.464], [5.705, 1.557, 10.671], [2.62, 9.988, 1.49], [8.154, 10.474, 7.429], [9.205, 0.502, 5.539], [4.599, 9.075, 6.08], [3.654, 7.172, 7.566], [7.963, 0.858, 0.568], [1.685, 3.408, 3.628], [5.743, 0.504, 2.638], [5.473, 10.48, 0.218], [3.056, 2.494, 8.908], [4.156, 2.869, 2.036], [11.0, 3.37, 9.289], [0.128, 10.601, 2.826], [2.482, 0.76, 2.874], [7.547, 2.327, 3.87], [5.644, 3.986, 7.049], [3.074, 4.495, 5.871], [1.623, 8.843, 7.653], [3.476, 0.03, 9.958], [2.516, 1.552, 0.207], [6.578, 7.795, 3.69], [9.902, 8.395, 6.612], [7.132, 8.135, 6.388], [0.333, 10.628, 0.012], [0.452, 1.583, 1.69], [11.09, 10.414, 5.547], [7.38, 9.585, 1.791], [1.453, 0.491, 7.082], [2.756, 6.444, 11.524], [4.158, 3.873, 10.911], [4.312, 7.92, 1.54], [5.525, 8.909, 8.835], [8.366, 3.26, 7.216], [10.705, 5.354, 0.753], [8.915, 6.683, 3.943], [8.091, 5.698, 6.612], [9.906, 3.094, 5.005], [5.41, 6.367, 5.812], [3.555, 8.994, 10.452], [6.882, 1.262, 6.698], [10.688, 7.959, 10.365], [6.32, 6.317, 8.466], [1.69, 4.049, 0.91]], "Ta": [[2.834, 8.418, 6.187], [10.817, 9.011, 0.198], [1.223, 11.351, 1.639], [2.257, 2.522, 1.998], [2.91, 8.348, 0.481], [3.865, 2.102, 10.537], [7.449, 10.71, 0.264], [0.661, 10.403, 7.084], [9.231, 9.912, 5.852], [7.197, 0.265, 8.264], [8.378, 2.152, 5.566], [4.863, 4.614, 5.114], [1.005, 5.782, 0.655], [4.857, 10.397, 10.0], [7.32, 6.615, 5.081], [7.45, 2.478, 11.017], [5.858, 2.25, 2.816], [7.125, 4.584, 7.99], [5.495, 7.746, 7.395], [1.975, 5.263, 4.281], [10.325, 4.651, 10.406], [8.141, 7.941, 2.508]]}}, "structure_relaxed_by_dft": {"cubic_cell_side_angstrom": 11.523, "positions_angstrom": {"Ba": [[5.094, 5.423, 1.154], [10.538, 4.735, 6.872], [3.732, 1.105, 6.61], [4.833, 9.669, 3.179], [0.438, 1.02, 9.738], [8.592, 8.225, 8.937], [2.956, 5.18, 8.876], [11.398, 8.056, 3.961], [9.021, 4.196, 2.468], [0.112, 1.073, 4.583]], "O": [[8.756, 9.22, 4.072], [9.947, 8.215, 1.748], [2.113, 10.102, 5.543], [7.656, 6.493, 1.259], [2.522, 7.337, 4.688], [4.018, 5.266, 3.643], [7.004, 10.6, 9.904], [0.561, 5.45, 10.211], [6.691, 3.106, 1.275], [0.946, 7.907, 0.783], [6.862, 3.916, 9.759], [9.05, 3.434, 11.325], [10.915, 10.375, 8.62], [4.981, 2.726, 4.597], [1.348, 6.015, 2.574], [6.732, 4.858, 4.284], [9.09, 9.865, 11.299], [5.287, 11.446, 8.261], [9.052, 5.432, 9.13], [0.534, 5.696, 5.193], [8.097, 1.48, 9.424], [5.66, 1.56, 10.553], [2.669, 9.928, 1.469], [8.09, 10.467, 7.447], [9.003, 0.386, 5.433], [4.617, 9.165, 6.024], [3.704, 7.277, 7.492], [7.932, 0.888, 0.585], [1.693, 3.456, 3.646], [5.693, 0.491, 2.657], [5.435, 10.432, 0.242], [3.005, 2.45, 8.773], [4.105, 2.871, 2.047], [10.9, 3.328, 9.24], [0.181, 10.469, 2.879], [2.484, 0.75, 2.907], [7.511, 2.309, 3.822], [5.661, 4.101, 7.068], [3.081, 4.569, 5.915], [1.386, 8.534, 7.456], [3.405, 0.018, 9.925], [2.485, 1.578, 0.209], [6.57, 7.653, 3.586], [9.868, 8.333, 6.589], [7.211, 8.26, 6.218], [0.364, 10.555, 0.05], [0.434, 1.548, 1.739], [10.895, 10.342, 5.609], [7.333, 9.489, 1.761], [1.181, 0.422, 7.243], [2.763, 6.399, 11.405], [4.088, 3.864, 10.795], [4.35, 7.855, 1.458], [5.583, 8.916, 8.775], [8.3, 3.279, 7.15], [10.653, 5.334, 0.718], [8.928, 6.565, 3.819], [8.171, 5.753, 6.567], [9.892, 2.984, 5.0], [5.475, 6.412, 5.771], [3.54, 8.938, 10.312], [6.792, 1.293, 6.648], [10.596, 7.791, 10.356], [6.394, 6.417, 8.351], [1.661, 4.035, 0.928]], "Ta": [[2.816, 8.458, 6.136], [10.768, 8.941, 0.185], [1.253, 11.256, 1.683], [2.203, 2.52, 2.013], [2.931, 8.3, 0.425], [3.799, 2.089, 10.418], [7.412, 10.677, 0.278], [0.461, 10.21, 7.161], [8.985, 9.746, 5.809], [7.13, 0.333, 8.237], [8.299, 2.097, 5.52], [4.883, 4.58, 5.227], [1.011, 5.778, 0.611], [4.838, 10.367, 9.948], [7.372, 6.541, 5.01], [7.381, 2.499, 10.974], [5.782, 2.242, 2.842], [7.209, 4.666, 8.017], [5.544, 7.845, 7.258], [2.053, 5.311, 4.231], [10.259, 4.647, 10.332], [8.11, 7.833, 2.404]]}}, "run_times": ["melt and quench on the learned potential PET-MAD-S 1.6 (with VASP's single points, to correct its pressure), 6 runs (97 to 99 atoms): 6,395 to 12,802 s each on 4 vCPUs (AMD EPYC).", "r²SCAN+rVV10 relaxation in VASP, 6 runs (97 to 99 atoms): 869 to 3,307 s each on 16 vCPUs (AMD EPYC, Intel Xeon).", "r²SCAN response to a field in VASP, 4 runs (99 atoms): 1,307 to 3,634 s each on 16 vCPUs (AMD EPYC, Intel Xeon).", "r²SCAN response to a field in VASP (again, by damped steps, as the Born charges had missed their sum rule) (99 atoms): 5,341 s on 16 vCPUs (AMD EPYC).", "r²SCAN+rVV10 force constants in VASP, 4 runs (99 atoms): 1,162 to 1,863 s each on 16 vCPUs (AMD EPYC, Intel Xeon).", "r²SCAN+rVV10 elastic constants in VASP, 6 runs (97 to 99 atoms): 1,302 to 2,264 s each on 16 vCPUs (AMD EPYC, Intel Xeon).", "HSE06 levels in VASP, 4 runs (99 atoms): 308 to 427 s each on 16 vCPUs (AMD EPYC).", "r²SCAN optical spectrum in VASP, 4 runs (99 atoms): 662 to 1,082 s each on 16 vCPUs (Intel Xeon)."]}